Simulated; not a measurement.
{"formula": "La2HBr3", "space_group": "C2/m", "property": "effective masses", "method": {"name": "r²SCAN+rVV10 without spin–orbit coupling or phonons, as the bare bands' conductivity masses, averaged over each edge's carriers at 300 K", "program": "The DFT code and BoltzTraP2 26.3.1", "known_error": "We have no test on magnets, whose masses depend strongly on the functional."}, "notes": ["A carrier's mass is the harmonic mean over directions.", "The distance to the next band is the least at one k-point, among the states within 0.1 eV of the edge.", "The moments are held in their order, which a real crystal may have lost at 300 K. Another order, even of nearly the same energy, can halve or double a heavy mass.", "The remaining notes are on the crystal's structure and ground state.", "r²SCAN+rVV10 can choose the wrong magnetic order, or give one to a crystal that really has none."], "caution": "The crystal's structure or ground state is in some doubt; see the notes after the results.", "structure": {"cell": {"a": 16.972, "b": 4.109, "c": 11.086, "beta": 118.08}, "sites": [["La", "4i", 0.1005, 0, 0.4652], ["La", "4i", 0.3623, 0, 0.2084], ["H", "4i", 0.0643, 0, 0.6519], ["Br", "4i", 0.1563, 0, 0.0075], ["Br", "4i", 0.2575, 0, 0.3701], ["Br", "4i", 0.4515, 0, 0.762]], "relaxed_in": "r²SCAN+rVV10", "starting_structure": "a calculated one from the Alexandria database"}, "values": {"electron_mass_mₑ": 1.5, "electron_masses_by_direction_mₑ": {"along b": 0.77, "at 8° from the normal to the ab plane": 1.6, "at 8° from a": 8.2}, "electron_density_of_states_mass_mₑ": 1.6, "effective_density_of_conduction_states_at_300_K_per_cm3": 5.2e+19, "distance_to_the_next_conduction_band_of_its_spin_eV": 0.02, "hole_mass_mₑ": 2.0, "hole_masses_by_direction_mₑ": {"along b": 1.1, "at 2° from c": 2.1, "at 2° from the normal to the bc plane": 9.1}, "hole_density_of_states_mass_mₑ": 2.8, "effective_density_of_valence_states_at_300_K_per_cm3": 1.2e+20, "distance_to_the_next_valence_band_of_its_spin_eV": 0.11}, "ground_state": {"method": "r²SCAN+rVV10", "program": "dft", "energy_above_hull_meV_per_atom": 53, "magnetic_order": "antiferromagnetic"}, "notes_on_the_results": {"notes": ["The magnetic cell is twice as large as the crystal's primitive cell. That folds the bands, so the next band can be the same one, brought from another wavevector.", "The remaining notes are on the crystal's structure and ground state.", "Against the structure on which the magnetic orders were first compared, the lowest one's relaxation strains the crystal by up to 1.2% and shifts atoms by up to 0.10 Å.", "In r²SCAN+rVV10, a gap as narrow as this crystal's is often half the real one, or less."]}, "run_times": {"this_property": ["r²SCAN+rVV10 single point with band energies, 5 runs (24 atoms, 144 k-points, spin-polarised): from 80 s (bands at 28 k-points) to 5.0 min (bands at 320 k-points) on 16 vCPUs (Intel Xeon), summing to 17 min.", "BoltzTraP2, band interpolation and Boltzmann transport (24 atoms, 16 bands, 431 irreducible k-points): 4 s on 4 vCPUs (Intel Xeon).", "Together these used 4.5 vCPU-hours."]}}